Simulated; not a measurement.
{"formula": "MgTi3O6", "space_group": "R-3", "property": "magnetic ground state among collinear orders", "method": {"name": "r²SCAN+U (U = 1.4 eV on Ti)", "program": "dft", "known_error": "On oxides and halides with a U in our tests, it told rightly whether a magnet has a net moment or is an antiferromagnet in 158 of 184, missed measured ordered moments by 0.3 μB on average, and gave an order to 10 of 11 that really have none. Its competing phases and elements may have used one too. Put on one zero, their energies agreed within 0.13 meV per atom in nine of ten, but about one magnetic run in fifty ended in another state."}, "notes": ["The moments are spins alone, and a site's is that within a sphere whose radius is about 0.4 of its atom's shortest bond.", "A label such as Ti2 counts that element's sites, in the structure's order.", "A U can give moments to a compound with one d electron that really has none, as it does the metal SrVO₃, and VO₂, whose ions really pair."], "caution": "Some of these results are doubtful; see the notes after them.", "values": {"magnetic_order": "antiferromagnetic", "kind_of_order_is_decided_in_this_method": true, "net_moment_μB_per_formula_unit": 0.0, "site_moments_μB": {"Ti2": [0.45, -0.45]}, "list_of_orders": [{"order": "the ground state's order (spins opposed in none of the Ti2–Ti2 pairs at 3.10 Å and all at 4.93 Å)", "energy_meV_per_magnetic_atom": -11.9}, {"order": "spins opposed in all of the Ti2–Ti2 pairs at 3.10 Å and all at 4.93 Å", "energy_meV_per_magnetic_atom": -1.8}, {"order": "parallel spins (0.5 μB on Ti)", "energy_meV_per_magnetic_atom": 0}, {"order": "spins opposed in all of the Ti1–Ti2 pairs at 2.67 Å, all of the Ti2–Ti2 pairs at 3.10 Å and none at 4.93 Å", "energy_meV_per_magnetic_atom": 80}]}, "structure": {"cell": {"a": 5.225, "c": 13.781}, "sites": [["Mg", "3a", 0, 0, 0], ["Ti", "3b", 0, 0, 0.5], ["Ti", "6c", 0, 0, 0.3106], ["O", "18f", -0.003, 0.303, 0.4094]], "relaxed_in": "r²SCAN+U (U = 1.4 eV on Ti)", "starting_structure": "a calculated one from the Alexandria database"}, "ground_state": {"method": "r²SCAN+U", "program": "dft", "energy_above_hull_meV_per_atom": 79}, "notes_on_the_results": {"notes": ["By their coarse meshes of k-points, the list's energies can be several meV off.", "Another structure of this formula, one from the Materials Project in space group Cm, lies 30 meV per atom below the crystal.", "Spins are parallel out to 3.08 Å, and opposed in all of the Ti2–Ti2 pairs at 4.98 Å and in 1/7 at 5.22 Å.", "This is the lowest state found from 11 collinear starts. The list's distances and energies, per magnetic atom, are from rougher runs with fewer k-points, on the structure relaxed from parallel spins. With the two compared states relaxed and with the full k-points, this state lies 23 meV per magnetic atom below parallel spins. The list leaves out further states, from +6.3 up. In the list, the state at +80 is a metal. The atoms that count as magnetic here are 2/3 of the Ti."]}}